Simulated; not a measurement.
{"material": "amorphous SiO₂/largely crystalline HfO₂ with an oxide layer of 75% Rb and 25% U", "family": "dipole layers between amorphous silica and largely crystalline hafnia", "design": {"dopant": "Rb", "codopant": "U", "share": 25}, "added_cations_1e14_per_cm2": {"Rb": 5.44, "U": 1.81}, "method": "Learned potentials made this structure. NEP89 quenched the two films, and PET-MAD relaxed them, and then, with every mass set to 25 u, melted the middle of the stack at 5000 K, held it at 3200 K for 4.5 ps, cooled it to 1400 K in 9 ps and then to 100 K, and relaxed it. r²SCAN at 500 eV (PAW, Γ point, dipole correction) then relaxed it for up to 12 steps, towards 0.12 eV/Å. Atoms tagged 0 stayed where the potentials put them, and those tagged 2 moved as one body. The undoped stacks' and crystalline oxides' values were calculated beforehand in the DFT code, with the same PAW files. A threshold shift is the vacuum step of a blank, which is the same stack with a layer of HfO₂, less this stack's.", "check_against_measurements": "This method missed its check: for six elements, differences between mean shifts were 0.32 V off, where 0.25 was allowed and predicting no change gives 0.44. That supports a large change's direction, and not its size. The other quantities are unchecked. No measured shift was compared for Rb. No measured shift was compared for U.", "limits": "There is no silicon channel, gate metal or fixed charge, and the layer was put at the interface by hand. The potentials have no explicit long-range electrostatics. PET-MAD's energies favour large dipoles more than r²SCAN's do, so it probably exaggerates differences between layers. The slab's free faces can set its gap. The melt's height is fixed by an assumed volume for each oxide, which the added thickness mostly repeats.", "note": "This is one small glass. Its step scatters from glass to glass by 0.6 to 1.2 V, depending on the layer, so only the mean of many is a prediction. A state's shares are as the DFT code divides it among the atoms, and another division would give other shares.", "zero_of_the_shifts": "The blank only adds HfO₂ to HfO₂, which should shift nothing, yet its vacuum step lies 0.26 ± 0.05 V from that of the stack with no layer, for an unknown cause. So the zero of these shifts is unsure by about that much, and those from the blank were mostly more negative than the measured ones.", "threshold_shift_of_all_cells_V": {"mean": -1.321, "standard_error": 0.109, "cells": 113, "mean_from_the_stack_with_no_layer": -1.048}, "r2SCAN": {"vacuum_step_hafnia_less_silica_eV": -1.265, "slab_gap_eV": 1.214, "highest_filled_state_shares": {"O": 0.92, "Si": 0.05, "Hf": 0.0, "Rb": 0.02, "U": 0.0}, "lowest_empty_state_shares": {"O": 0.1, "Si": 0.0, "Hf": 0.01, "Rb": 0.0, "U": 0.89}, "threshold_shift_V": -0.131, "largest_force_left_eV_per_angstrom": 0.09, "dopants": {"Rb": {"effective_coordination_number": 5.55, "oxygen_bond_angstrom": 2.949, "share_of_its_oxygens_on_Si": 0.68, "share_of_its_oxygens_on_Hf": 0.32}, "U": {"effective_coordination_number": 4.63, "oxygen_bond_angstrom": 2.03, "share_of_its_oxygens_on_Si": 0.2, "share_of_its_oxygens_on_Hf": 0.6}}, "Si_O_Si_bridges": 44, "oxygens_on_one_Si": 8, "O_O_bonds": 0}, "structure_from_the_learned_potentials": {"cell_angstrom": [10.5, 10.5, 30.0], "elements": "O O Si O Si O O O O O Si Si O O O O O O O Si O O Si O O O O O Si O O O O Si O Si O Si O O Si O O O Si O O O Si O Si Si Si Si Si O O O O O O O O O Si Si Si Si O Si O Si O O O Hf O O O O O O O Hf Hf O O O O O Hf Hf O O O O O O Hf Hf O O Hf O Hf O O Hf Hf O Hf Hf O O Hf O Hf O O Hf O O O O O O Hf O Hf O O Hf O O O Hf O Hf Hf O O Hf Hf O O O Rb Rb Rb O O Rb O O Rb O U O Rb O U", "tags": "11101100100001111100010011001010101110101001101101000000001100000111111121221212111222211121221111211111122112211222122221212222112211121122211211111111111111111", "positions_angstrom": [[2.123, 3.414, 12.271], [10.21, 4.715, 9.623], [2.049, 0.597, 9.665], [2.556, 7.418, 8.866], [1.068, 2.119, 12.251], [0.497, 6.324, 17.066], [2.048, 0.667, 8.039], [3.734, 3.728, 6.105], [1.491, 9.592, 10.004], [0.396, 8.59, 7.821], [4.088, 7.032, 8.516], [5.14, 9.681, 6.987], [4.251, 5.845, 7.428], [1.258, 0.913, 13.234], [3.632, 0.742, 9.91], [9.219, 3.757, 16.476], [0.266, 7.352, 10.135], [0.087, 5.582, 12.028], [7.866, 5.01, 7.716], [4.957, 4.532, 6.79], [5.914, 10.472, 8.188], [8.255, 10.491, 9.37], [1.022, 4.642, 8.679], [4.654, 8.32, 7.726], [4.955, 0.354, 12.024], [6.35, 9.083, 10.433], [7.579, 8.41, 8.017], [7.849, 2.363, 8.456], [9.193, 2.336, 17.226], [9.134, 9.117, 5.944], [8.203, 4.543, 12.558], [1.551, 3.405, 7.767], [7.047, 4.291, 10.098], [1.189, 8.236, 9.169], [10.288, 3.008, 12.861], [10.018, 6.014, 10.59], [4.624, 8.079, 12.068], [7.139, 3.821, 8.536], [3.632, 5.522, 11.814], [9.204, 5.132, 5.573], [3.052, 4.124, 11.165], [6.347, 9.361, 5.911], [3.873, 10.435, 6.313], [2.271, 4.646, 9.799], [5.735, 9.371, 11.962], [7.524, 7.031, 5.83], [6.165, 5.974, 11.983], [1.214, 1.632, 10.614], [2.306, 0.413, 6.455], [6.25, 1.582, 10.246], [7.704, 5.474, 6.168], [7.001, 9.549, 9.011], [0.225, 5.644, 5.961], [2.143, 3.384, 6.225], [7.676, 8.526, 6.392], [5.615, 3.677, 8.007], [6.231, 4.824, 5.761], [2.024, 1.841, 5.722], [4.919, 6.646, 9.814], [8.721, 1.824, 11.144], [0.423, 7.21, 5.505], [0.58, 5.734, 7.555], [1.295, 9.807, 5.79], [1.266, 4.502, 5.396], [0.193, 8.676, 6.23], [4.776, 6.6, 11.416], [7.442, 5.256, 11.31], [7.868, 1.515, 9.887], [8.453, 6.389, 10.721], [9.798, 4.53, 12.996], [4.262, 3.014, 11.003], [4.765, 1.454, 10.799], [9.212, 6.791, 22.769], [7.198, 5.866, 17.082], [7.462, 9.543, 24.542], [5.715, 8.254, 24.163], [3.966, 0.173, 20.844], [2.216, 4.271, 22.579], [5.903, 4.027, 15.237], [3.966, 1.861, 24.601], [0.426, 5.413, 20.897], [5.722, 0.136, 18.89], [0.075, 1.512, 17.1], [9.218, 3.012, 24.167], [0.464, 0.427, 23.068], [5.72, 4.262, 22.582], [0.468, 1.861, 24.596], [3.995, 2.855, 20.631], [0.532, 0.139, 20.896], [7.535, 2.84, 20.75], [9.213, 8.255, 24.161], [9.203, 9.187, 20.436], [3.959, 9.545, 24.537], [7.463, 7.103, 24.589], [3.978, 5.401, 20.908], [3.968, 8.11, 20.645], [4.138, 2.642, 17.166], [7.436, 8.12, 20.661], [7.464, 5.672, 23.063], [7.442, 1.344, 19.301], [7.4, 0.122, 20.94], [2.2, 5.337, 19.029], [5.672, 9.24, 20.411], [0.423, 2.862, 20.692], [2.261, 9.26, 20.386], [3.961, 7.105, 24.589], [3.964, 4.3, 24.535], [2.2, 3.985, 20.473], [0.549, 1.358, 19.234], [0.46, 9.546, 24.533], [3.962, 5.674, 23.063], [7.441, 6.636, 19.219], [7.487, 5.406, 20.902], [7.468, 1.859, 24.604], [3.965, 0.427, 23.075], [0.466, 4.302, 24.53], [3.918, 6.599, 19.158], [5.718, 9.513, 22.584], [2.215, 6.793, 22.765], [5.718, 3.009, 24.169], [2.217, 1.541, 22.78], [9.174, 0.109, 19.045], [5.714, 6.787, 22.772], [0.475, 8.141, 20.576], [2.212, 9.517, 22.579], [9.216, 4.266, 22.579], [2.217, 3.013, 24.165], [5.717, 1.538, 22.787], [3.951, 1.515, 19.096], [5.713, 7.774, 18.827], [9.215, 1.542, 22.783], [7.466, 0.424, 23.076], [2.258, 0.119, 18.843], [4.228, 5.733, 17.12], [7.761, 1.603, 17.116], [2.213, 8.257, 24.158], [2.268, 7.838, 18.811], [5.758, 3.928, 20.576], [0.463, 5.676, 23.057], [7.469, 4.299, 24.537], [9.208, 9.516, 22.582], [9.245, 4.044, 20.476], [0.531, 6.643, 19.152], [0.464, 7.106, 24.585], [6.764, 9.299, 13.153], [9.218, 2.644, 18.874], [9.584, 9.715, 11.893], [5.876, 6.962, 14.58], [7.133, 9.493, 16.577], [5.855, 2.667, 18.918], [9.983, 5.149, 14.454], [1.074, 9.781, 15.77], [5.71, 5.211, 19.052], [2.169, 2.59, 18.949], [1.768, 3.418, 15.557], [8.905, 7.585, 15.664], [5.494, 4.16, 17.064], [9.22, 5.325, 18.893], [7.226, 1.925, 13.438], [9.132, 7.79, 18.796], [9.211, 5.857, 16.341]]}, "structure_after_r2SCAN": {"cell_angstrom": [10.5, 10.5, 30.0], "elements": "O O Si O Si O O O O O Si Si O O O O O O O Si O O Si O O O O O Si O O O O Si O Si O Si O O Si O O O Si O O O Si O Si Si Si Si Si O O O O O O O O O Si Si Si Si O Si O Si O O O Hf O O O O O O O Hf Hf O O O O O Hf Hf O O O O O O Hf Hf O O Hf O Hf O O Hf Hf O Hf Hf O O Hf O Hf O O Hf O O O O O O Hf O Hf O O Hf O O O Hf O Hf Hf O O Hf Hf O O O Rb Rb Rb O O Rb O O Rb O U O Rb O U", "tags": "11101100100001111100010011001010101110101001101101000000001100000111111121221212111222211121221111211111122112211222122221212222112211121122211211111111111111111", "positions_angstrom": [[2.13, 3.403, 12.239], [10.212, 4.701, 9.629], [2.062, 0.591, 9.653], [2.556, 7.418, 8.866], [1.071, 2.121, 12.169], [0.765, 6.007, 17.038], [2.048, 0.667, 8.039], [3.734, 3.728, 6.105], [1.491, 9.592, 10.006], [0.396, 8.59, 7.821], [4.088, 7.032, 8.516], [5.14, 9.681, 6.987], [4.251, 5.845, 7.428], [1.273, 0.849, 13.064], [3.646, 0.7, 9.927], [9.625, 3.456, 16.437], [0.274, 7.344, 10.138], [0.091, 5.579, 12.031], [7.866, 5.01, 7.716], [4.957, 4.532, 6.79], [5.914, 10.472, 8.188], [8.258, 10.486, 9.354], [1.022, 4.642, 8.679], [4.654, 8.32, 7.726], [4.967, 0.326, 12.038], [6.364, 9.078, 10.442], [7.579, 8.41, 8.017], [7.849, 2.363, 8.456], [9.486, 2.036, 17.17], [9.134, 9.117, 5.944], [8.212, 4.528, 12.537], [1.551, 3.405, 7.767], [7.043, 4.282, 10.098], [1.189, 8.236, 9.169], [10.296, 2.98, 12.805], [10.027, 6.006, 10.589], [4.626, 8.066, 12.08], [7.139, 3.821, 8.536], [3.65, 5.501, 11.811], [9.204, 5.132, 5.573], [3.065, 4.111, 11.142], [6.347, 9.361, 5.911], [3.873, 10.435, 6.313], [2.28, 4.663, 9.79], [5.746, 9.343, 11.973], [7.524, 7.031, 5.83], [6.177, 5.966, 11.971], [1.227, 1.681, 10.528], [2.306, 0.413, 6.455], [6.273, 1.558, 10.274], [7.704, 5.474, 6.168], [7.001, 9.549, 9.011], [0.225, 5.644, 5.961], [2.143, 3.384, 6.225], [7.676, 8.526, 6.392], [5.615, 3.677, 8.007], [6.231, 4.824, 5.761], [2.024, 1.841, 5.722], [4.919, 6.651, 9.817], [8.77, 1.815, 11.101], [0.423, 7.21, 5.505], [0.58, 5.734, 7.555], [1.295, 9.807, 5.79], [1.266, 4.502, 5.396], [0.193, 8.676, 6.23], [4.782, 6.592, 11.417], [7.454, 5.252, 11.294], [7.882, 1.506, 9.872], [8.462, 6.388, 10.716], [9.813, 4.495, 12.971], [4.269, 2.993, 10.982], [4.778, 1.429, 10.806], [9.49, 6.344, 22.732], [7.432, 5.327, 17.008], [7.741, 9.097, 24.506], [5.993, 7.808, 24.126], [4.252, -0.273, 20.804], [2.495, 3.824, 22.543], [5.965, 3.617, 15.203], [4.244, 1.414, 24.565], [0.701, 4.973, 20.862], [6.01, -0.278, 18.833], [0.332, 1.144, 17.057], [9.497, 2.566, 24.13], [0.742, -0.02, 23.032], [5.998, 3.816, 22.546], [0.746, 1.414, 24.559], [4.264, 2.417, 20.581], [0.797, -0.297, 20.839], [7.814, 2.4, 20.706], [9.491, 7.809, 24.125], [9.48, 8.783, 20.394], [4.238, 9.098, 24.5], [7.742, 6.657, 24.553], [4.257, 4.954, 20.857], [4.255, 7.671, 20.616], [4.454, 2.114, 17.108], [7.706, 7.691, 20.653], [7.742, 5.225, 23.026], [7.732, 0.924, 19.252], [7.681, -0.308, 20.886], [2.45, 4.896, 18.986], [5.94, 8.822, 20.367], [0.695, 2.418, 20.638], [2.544, 8.829, 20.358], [4.24, 6.659, 24.552], [4.242, 3.854, 24.498], [2.466, 3.54, 20.434], [0.823, 0.93, 19.167], [0.738, 9.1, 24.497], [4.241, 5.228, 23.026], [7.69, 6.237, 19.246], [7.762, 4.969, 20.876], [7.746, 1.412, 24.567], [4.243, -0.02, 23.038], [0.744, 3.855, 24.494], [4.196, 6.149, 19.129], [5.996, 9.067, 22.548], [2.493, 6.347, 22.728], [5.997, 2.563, 24.133], [2.495, 1.095, 22.744], [9.445, -0.288, 18.996], [5.992, 6.341, 22.736], [0.747, 7.716, 20.562], [2.49, 9.07, 22.542], [9.495, 3.82, 22.543], [2.495, 2.566, 24.128], [5.996, 1.091, 22.751], [4.215, 1.071, 19.051], [5.981, 7.337, 18.796], [9.493, 1.095, 22.746], [7.744, -0.022, 23.039], [2.544, -0.304, 18.812], [4.47, 5.15, 17.131], [8.006, 1.383, 17.03], [2.491, 7.811, 24.122], [2.555, 7.396, 18.814], [6.032, 3.493, 20.552], [0.742, 5.23, 23.021], [7.747, 3.853, 24.501], [9.486, 9.07, 22.546], [9.523, 3.617, 20.443], [0.817, 6.237, 19.156], [0.743, 6.659, 24.548], [6.783, 9.262, 13.162], [9.488, 2.261, 18.826], [9.588, 9.674, 11.824], [6.132, 6.551, 14.645], [7.208, 9.446, 16.143], [6.123, 2.252, 18.887], [9.962, 5.073, 14.447], [1.742, 10.0, 15.273], [6.023, 4.777, 19.021], [2.446, 2.177, 18.883], [2.134, 3.555, 16.021], [8.881, 7.277, 15.792], [5.822, 3.639, 17.062], [9.488, 4.926, 18.862], [7.364, 1.843, 13.377], [9.4, 7.36, 18.784], [9.427, 5.597, 16.441]]}, "run_times": ["melt and quench of 2 cells with the learned potential PET-MAD, 64 runs (161 atoms): 2,244 to 7,553 s each on 4 vCPUs (AMD EPYC, Intel Xeon).", "r²SCAN relaxation, 122 runs (161 atoms): 326 to 2,683 s each on 16 vCPUs (AMD EPYC, Intel Xeon).", "HSE06 single point, 2 runs (161 atoms): 611 to 837 s each on 16 vCPUs (AMD EPYC)."]}